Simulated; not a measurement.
{"film": "amorphous Ga–Zn oxide (Ga:Zn = 1:1)", "defect": "an oxygen vacancy", "method": "Plane-wave PAW DFT in VASP 6.6.1, with the potentials In_d, Ga_d_GW, Zn, O and H, at 450 eV, in a periodic amorphous cell of about 72 metal atoms, made self-consistent at the one k-point (¼, ¼, ¼). Each run begins with a rough one in PBEsol, which in a charged cell gives a BRMIX warning, as it starts from neutral atoms. Every run is a single point at a structure that r²SCAN relaxed in our DFT code, in a cell that a learned potential had quenched. A defect's structure is a minimum from a search about one site. It needn't be the lowest there, nor its charge the stable one. The cell has one defect for about 100 O, and a uniform background cancels any charge. Its O are matched to the perfect film's by the least movement, which also names any vacant site, and a distance from the defect is from the nearest of that site and its H. r²SCAN and LAK are meta-GGAs, and HSE06 is a screened hybrid. A shift is a core electron's binding energy, as XPS sees it, less its element's mean in the perfect cell. An initial-state shift has no hole, and is that of the depth of r²SCAN's 1s level, for the metals too. A shift with the hole comes from the cost in total energy of taking an electron from one atom's O 1s, In 3d, Ga 2p or Zn 2p shell and out of the cell, while the valence electrons relax, without spin, and the atoms and the other core electrons are held. That cost less the 1s level's depth is set against its mean over eight O, or two atoms of that metal, drawn at random from the perfect cell, and the difference is added to the initial-state shift. A defect's cell is aligned with the perfect one on the levels of the half of the atoms that lie furthest from the defect. The atoms described are any hydroxyl's O, the nearest metal to any H on metal and, where electrons are trapped, the nearby metal or pair of metals whose spheres gain most s electrons in r²SCAN. Beside an H, those must also match the metals that hold the electrons in our DFT code. If that leaves no O or no metal, the most changed one is added, which is that within 4 Å whose 1s level the defect moves most, up or down. In, Ga and Zn count as bonded to O within 2.65, 2.35 and 2.5 Å, and to H within 2.45, 2.2 and 2.25, and H to O within 1.3.", "film's_making": "The film is modelled by 8 cubic, periodic and stoichiometric cells of 162 atoms, with no surface and no hydrogen of their own. A learned potential cooled each from a melt, at 10 K/ps from 1,900 to 700 K, at no pressure. r²SCAN relaxed the cells to zero pressure, though a cube keeps a shear stress of about 1 GPa, and aged them: it put a vacancy (neutral, and +2) or a proton at each O, or a hydride beside each metal atom, relaxed, undid that and relaxed again, and kept any form that was over 0.04 eV lower with no O–O or metal–metal bond. A wider search can still find lower ones. A sputtered or ALD film isn't made so, and its structure may differ.", "known_errors": "An initial-state shift can have the wrong sign beside a defect: in our first 450 or so defects, r²SCAN's hole added 0.4 to 1.0 eV at a hydroxyl, and took 0.3 to 1.0 eV from a metal with trapped electrons, 0.2 ± 0.1 from a hydride's metal and 0.1 ± 0.2 from an O beside a vacancy. Beside a charged defect that was alone, with no free carriers, the shifts would be roughly 0.2 eV higher for each positive charge and lower for each negative one, which can be 100% of them, and that isn't added. The few drawn atoms leave the zero of the shifts with a hole unsure by about 0.04 eV, or 8% of a shift of 0.5 eV. In five defects' cells, a cutoff of 600 eV or four k-points moved r²SCAN's shifts by at most 0.01 eV, or 2% of their mean size. Between gases, such shifts were within about 5% of those of PySCF with all electrons, though each metal had only two or three gases. No larger cell was tried, and no second code has repeated a film.", "lab_check": "Against hydroxyls' measured O 1s shifts in eight crystalline hydroxides and oxyhydroxides, r²SCAN's were 14% (0.16 eV) off on average, mostly too small, which passes our bar of 25%. LAK's and HSE06's were 12% off. In amorphous InGaZnO₄, ZnGa₂O₄ and ZnAl₂O₄, seven separations of O 1s from a metal's line, less the same in that metal's own oxide, were 92% (0.23 eV) off in r²SCAN, which misses that bar, though the sources themselves scatter by 0.1 to 0.3 eV. The shifts of metal–metal bonds in GaSe and InSe had the right sign and were 33% too small, but are too few for a test. No shift at a vacancy or a hydride was checked.", "series": "XPS shifts: oxygen vacancies in amorphous Ga–Zn oxide (Ga:Zn = 1:1)", "cell": {"name": "cell 8, site 98", "atoms_with_no_defect": "Ga36 Zn36 O90", "side_Å": 12.65, "film's_density_g/cm³": 5.17}, "charge": "0", "metals_about_the_vacant_site_in_the_perfect_film": "GaZn3", "atoms_within_4_Å_of_the_defect_or_described_below,_by_their_numbers_in_this_cell,_xyz_in_Å": "the vacant site: 0.00 0.00 0.00; Zn 41: 1.41 -0.06 -0.25; Zn 51: -1.02 1.52 0.07; Zn 40: 0.43 -0.09 2.03; Ga 9: -1.02 -1.13 -1.59; O 130: 0.06 -2.26 -0.60; O 83: -1.32 0.93 2.04; O 128: -1.83 0.63 -1.79; O 127: 2.46 0.03 -1.89; O 141: 2.61 -1.61 0.51; O 146: 0.31 3.06 0.45; O 136: 2.10 0.95 2.12; O 110: 0.44 1.95 -2.48; O 108: -2.72 -1.68 -1.02; Ga 27: 1.84 -2.88 -0.55; O 90: -0.21 -1.19 -3.24; Ga 6: 1.70 2.68 1.63; O 99: 0.12 -1.35 3.49; O 79: -2.74 2.58 -0.02; Zn 65: -3.21 0.22 2.07; Ga 1: -1.18 1.66 -3.28; Zn 38: 1.03 3.48 -1.41; Zn 70: -0.72 -3.82 0.30; Ga 31: 2.18 1.50 -2.93", "about_this_form": ["In r²SCAN this form's highest filled level lies 0.3 to 0.7 eV under the conduction edge. "], "atoms": [{"line": "O 1s of atom 128", "is": "the most changed O within 4 Å", "neighbours_(and_how_many_O_each_metal_has)": "Ga at 1.93 Å (5 O), Ga at 1.95 Å (4 O), Zn at 2.01 Å (4 O), Zn at 2.22 Å (4 O)", "from_the_defect_Å": 2.64, "in_the_perfect_film": "Ga at 1.87 Å (5 O), Zn at 1.94 Å (4 O), Ga at 2.07 Å (5 O), Zn at 2.21 Å (5 O)", "moved_from_there_Å": 0.13, "initial-state_shift_in_r²SCAN_eV": 0.31, "of_which_the_change_from_the_perfect_film_eV": 0.67, "shift_with_the_hole_eV": {"r²SCAN": 0.02, "LAK": -0.02, "HSE06": -0.01}}, {"line": "Zn 2p of atom 41", "is": "a metal with a share of the trapped electrons", "neighbours": "O at 1.95 and 2.10 Å; nearest metal Zn at 2.48 Å", "from_the_defect_Å": 1.43, "in_the_perfect_film": "O at 1.90, 1.98, 2.01 and 2.04 Å; nearest metal Zn at 2.73 Å", "moved_from_there_Å": 0.6, "s_electrons_gained_in_r²SCAN": 0.13, "initial-state_shift_in_r²SCAN_eV": 0.99, "of_which_the_change_from_the_perfect_film_eV": 0.83, "shift_with_the_hole_eV": {"r²SCAN": 0.1, "LAK": 0.1, "HSE06": -0.01}}, {"line": "Zn 2p of atom 40", "is": "a metal with a share of the trapped electrons", "neighbours": "O at 1.95, 1.98 and 2.03 Å; nearest metal Zn at 2.48 Å", "from_the_defect_Å": 2.08, "in_the_perfect_film": "O at 1.93, 1.99, 2.02 and 2.03 Å; nearest metal Zn at 2.73 Å", "moved_from_there_Å": 0.2, "s_electrons_gained_in_r²SCAN": 0.04, "initial-state_shift_in_r²SCAN_eV": 0.54, "of_which_the_change_from_the_perfect_film_eV": 0.3, "shift_with_the_hole_eV": {"r²SCAN": -0.06, "LAK": -0.1, "HSE06": -0.12}}], "other_atoms_within_4_Å": {"columns": "the atom (and its neighbours), its distance from the defect in Å, its initial-state shift in r²SCAN, and the change in that from the perfect film, in eV", "rows": ["Zn 51 (4 O, was 5 O) 1.83 0.35 0.65", "Ga 9 (4 O, was 5 O) 2.21 0.26 0.72", "O 130 (Ga2Zn) 2.34 0.10 0.63", "O 83 (GaZn3) 2.60 0.41 0.19", "O 127 (Ga2Zn) 3.10 -0.20 -0.07", "O 141 (Ga2Zn) 3.10 0.04 -0.14", "O 146 (GaZn3) 3.11 0.26 0.05", "O 136 (GaZn2, was GaZn3) 3.14 -0.21 -0.44", "O 110 (Ga2Zn) 3.18 -0.39 0.08", "O 108 (Ga2Zn) 3.36 -0.09 0.28", "Ga 27 (4 O) 3.46 0.36 0.17", "O 90 (GaZn2) 3.46 -0.12 0.28", "Ga 6 (4 O) 3.57 0.06 -0.08", "O 99 (GaZn3) 3.75 0.23 -0.12", "O 79 (GaZn2) 3.76 -0.44 0.03", "Zn 65 (4 O) 3.83 0.34 0.00", "Ga 1 (5 O) 3.86 0.34 0.25", "Zn 38 (4 O) 3.90 -0.10 0.01", "Zn 70 (4 O) 3.90 0.26 0.07", "Ga 31 (4 O) 3.94 -0.41 0.00"]}, "initial-state_shifts_in_r²SCAN_of_the_cell's_89_O": {"mean_change_from_the_perfect_film_of_the_12_within_4_Å_eV": 0.12, "greatest_eV": {"here": 1.13, "at_the_same_sites_in_the_perfect_film": 1.09}, "number_over_+0.8_eV": {"here": 2, "at_the_same_sites_in_the_perfect_film": 2}}, "mean_seconds_for_one_hole_on_16_vCPUs,_with_the_last_two_starting_from_r²SCAN's_orbitals": {"the start in PBEsol": 361, "r²SCAN": 315, "LAK": 429, "HSE06": 2525}, "run_times": ["r²SCAN ground state, with core levels and field gradients, in VASP, 2 runs (161 to 162 atoms): 551 to 576 s each on 16 vCPUs (AMD EPYC, Intel Xeon).", "single points with a core hole in r²SCAN, then LAK, then HSE06, in VASP, 3 runs (161 atoms): 2,605 to 5,434 s each on 16 vCPUs (AMD EPYC).", "LAK ground state, with core levels and field gradients, in VASP (161 atoms): 587 s on 16 vCPUs (AMD EPYC).", "HSE06 ground state, with core levels and field gradients, in VASP (161 atoms): 3,218 s on 16 vCPUs (Intel Xeon)."]}